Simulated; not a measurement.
{"formula": "ZrSiO4", "space_group": "I4_1/amd", "property": "a dopant's or impurity's charge states, levels and formation energy", "of": {"defect": "Y on Si's site"}, "series": ["Guests on Si's site in ZrSiO4 (I4_1/amd)", "Y on Si's site in different crystals"], "results": {"r²SCAN": {"method": {"name": "r²SCAN supercell at one k-point, searched from several starting structures in PBEsol, with more supplied afterwards, corrected for its size, and set against HSE06's band edges, with the energies of the states that are stable or nearly so from a larger supercell of 252 atoms", "program": "VASP 6.6.1 for the supercells and the alignment of the band edges, and our DFT code for the host's permittivities, gap in HSE06 and competing phases, with our own scripts for the search, the relaxations and the size correction", "known_error": "As it's run here, 23 levels of single acceptors were 0.20 eV from measured ones on average, or 48% of their mean depth, and mostly too deep. It gave no value for 1 more, which may be the harder ones. The tests of the method as it's run here weren't blind: the calculation, and our rules for which values count, were refined after results on those cases had been seen, though nothing was fitted to them. With earlier builds and no larger supercell, a blind test missed our pass mark on 15 acceptors, whose depths were 0.20 eV from measured ones on average (75% of the mean depth), and mostly too large. Localised holes have come out as much as 0.8 eV too deep, which for Zn in Ga₂O₃ was 108% of the measured depth. Formation energies were checked only for 8 interstitial 3d metals in Si, and were 0.43 eV (16%) from measured ones on average, and mostly too low.", "formation_energies": "They are VASP's, all lowered by 0.02 eV, which is our DFT code's difference from it on single points at a charge of −1, each with its own elements. That is because VASP's PAW files here are lighter."}, "values": {"host_band_gap_in_HSE06_eV": 6.45, "stable_charges": null, "transition_levels": [{"charges": "+3/+2", "above_valence_band_eV": 0.62, "below_conduction_band_eV": 5.83}, {"charges": "+2/+1", "above_valence_band_eV": null, "below_conduction_band_eV": null}, {"charges": "+1/0", "above_valence_band_eV": null, "below_conduction_band_eV": null}, {"charges": "0/-1", "rests_on": "the carrier's orbital in the distorted cell without it, which avoids self-interaction", "above_valence_band_eV": 1.94, "below_conduction_band_eV": 4.51, "kind": "hole localised at the defect"}], "formation_energy_with_fermi_level_at_valence_band_top_eV": {"+3": 2.15, "+2": 2.77, "+1": null, "0": 5.42, "-1": 7.36}, "formation_energy_with_fermi_level_in_mid_gap_eV": 4.13, "growth_for_these_energies": {"favours_the_defect": "most", "chemical_potentials_from_elements_at_0_K_eV": {"Y": -8.33, "Si": -7.11}, "in_equilibrium_with": ["O₂ gas at 1000 K and 1 bar", "solid Y₂Si₂O₇ from the Materials Project", "solid ZrO₂ from the Materials Project"]}, "unpaired_electrons": {"+3": 2, "+2": 1, "+1": 0, "0": 1, "-1": 0}, "capture_of_a_carrier": {"charge_before": 0, "captures": "electron", "zero_phonon_line_eV": 4.51, "relaxation_energy_eV": 1.52, "mean_phonon_energy_meV": 80, "huang_rhys_factor": null, "classical_barrier_to_nonradiative_capture_eV": 1.47, "emission_peak_if_radiative_eV": 2.99, "emission_width_at_300_K_eV": 0.86}}, "bader_charges": {"method": "Bader's partition of r²SCAN's density in our DFT code, on VASP's structures and spins, in units of e. They are usually much smaller than formal charges.", "by_the_cell's_charge": {"+3": {"guest": 2.15, "atom_that_it_replaces": 3.32, "nearest_neighbours": [{"element": "O", "count": 4, "mean_charge": -1.4, "in_the_perfect_crystal": -1.52}]}, "+2": {"guest": 2.17, "atom_that_it_replaces": 3.32, "nearest_neighbours": [{"element": "O", "count": 6, "mean_charge": -1.25, "in_the_perfect_crystal": -1.52}]}, "−1": {"guest": 2.18, "atom_that_it_replaces": 3.32, "nearest_neighbours": [{"element": "O", "count": 4, "mean_charge": -1.3, "in_the_perfect_crystal": -1.52}]}}}, "second_code": {"method": "Our DFT code repeated the stable states in r²SCAN as single points on VASP's structures and spins, with its own PAW files and its own energies of the elements. It then searched each for a lower electronic state, with the spin free and the atoms held. The structures, the band edges, any change in a larger supercell and any hydrogen-like estimate are taken from the first calculation, so those aren't checked. For a localised carrier only the closed shell at its structure was repeated, since its energy is taken from that.", "levels_above_valence_band": {"(+3/+2)": {"VASP_eV": 0.62, "dft_eV": 0.72}, "(0/−1)": {"VASP_eV": 1.94, "dft_eV": 1.93, "difference_as_percent_of_the_gap": -0.2}}, "formation_energy_from_the_elements_in_mid_gap": {"VASP_eV": 2.93, "dft_eV": 2.91, "difference_as_percent": -0.8}, "search_by_charge": {"+3": "It found no state more than 0.05 eV lower.", "+2": "It found no state more than 0.05 eV lower.", "−1": "It found no state more than 0.05 eV lower."}}}, "HSE06": {"method": {"name": "HSE06 supercell at one k-point, with the atoms relaxed from where r²SCAN left them after a search in PBEsol, and also from where the other hybrid did, and from the structures that were supplied afterwards, and corrected for its size, with r²SCAN's changes of energy in a larger supercell of 252 atoms", "program": "Our DFT code, after the semilocal runs in VASP 6.6.1, with our own scripts for the search, the relaxations and the size correction", "known_error": "As it's run here, 22 levels of single acceptors were 0.12 eV from measured ones on average, or 29% of their mean depth. It gave no value for 2 more, which may be the harder ones. The tests of the method as it's run here weren't blind: the calculation, and our rules for which values count, were refined after results on those cases had been seen, though nothing was fitted to them. It usually binds a localised hole less deeply than the study in r²SCAN does."}, "values": {"host_band_gap_eV": 6.46, "stable_charges": null, "transition_levels": [{"charges": "+3/+2", "above_valence_band_eV": 0.62, "below_conduction_band_eV": 5.84}, {"charges": "+2/+1", "above_valence_band_eV": null, "below_conduction_band_eV": null}, {"charges": "+1/-1", "above_valence_band_eV": null, "below_conduction_band_eV": null}]}}, "DD-RSH-CAM": {"method": {"name": "DD-RSH-CAM supercell at one k-point, with the atoms relaxed from where r²SCAN left them after a search in PBEsol, and also from where the other hybrid did, and from the structures that were supplied afterwards, and corrected for its size, with r²SCAN's changes of energy in a larger supercell of 252 atoms", "program": "Our DFT code, after the semilocal runs in VASP 6.6.1, with our own scripts for the search, the relaxations and the size correction", "known_error": "As it's run here, 20 levels of single acceptors were 0.53 eV from measured ones on average, or 122% of their mean depth, and mostly too deep. We count that as a miss. It gave no value for 4 more, which may be the harder ones. The tests of the method as it's run here weren't blind: the calculation, and our rules for which values count, were refined after results on those cases had been seen, though nothing was fitted to them. Localised holes have come out over 1 eV too deep, which for Li in MgO is over 150% of the measured depth."}, "values": {"host_band_gap_eV": 8.0, "stable_charges": null, "transition_levels": [{"charges": "+3/+2", "above_valence_band_eV": 1.69, "below_conduction_band_eV": 6.31}, {"charges": "+2/-1", "above_valence_band_eV": null, "below_conduction_band_eV": null}]}}}, "formation_energy_from_the_elements_in_mid_gap": {"about": "The guest comes from its element at 0 K, and any atom that it replaces returns to its own, so no compound limits their chemical potentials. The Fermi level is in the middle of HSE06's gap, and each method has its own lowest charge there. The elements have r²SCAN's structures and magnetic orders in each method, but for weak moments and moves worth under 0.05 eV, and any change that r²SCAN found in a larger supercell is added in each. Unless it's noted otherwise, the r²SCAN and rev-vdW-DF2 values are VASP's, shifted by our DFT code's difference from it on single points in r²SCAN. The HSE06 value comes from the same code and supercells as its levels, with no dispersion forces. The rev-vdW-DF2 value comes from single points in VASP on r²SCAN's structures and spins, at each charge within 0.5 eV of the lowest in r²SCAN. HSE06's and rev-vdW-DF2's formation energies haven't been checked against measurements. HSE06's value rests on elemental Y, and a hybrid is poorly suited to a metal with partly filled d bands.", "r²SCAN": {"program": "VASP, shifted towards our DFT code", "charge": -1, "energy_eV": 2.91}, "HSE06": {"program": "our DFT code", "charge": -1, "energy_eV": 2.76, "by_charge_with_fermi_level_at_valence_band_top_eV": {"−1": 5.99}}, "rev-vdW-DF2": {"program": "VASP, shifted towards our DFT code", "charge": -1, "energy_eV": 2.72}, "agreement": {"on_the_sign": "they agree", "spread_eV": 0.19, "spread_as_percent_of_the_mean_size": 7}}, "explaining_quantities": {"about": "These are for the first supercell, and the charges that came out stable, except those whose energy is only an estimate. Each functional relaxes from the last one's structure, and stops once it's predicted to gain under 8 meV more (16 in r²SCAN, after its first step), so distances may be a few hundredths of an Å off its own minimum, or still the last one's. One k-point can split bonds that should be equal, by as much as 6% for a soft centre in a narrow gap, and so a splitting of that size doesn't show a real distortion. A guest's move off its site may be false too. Orbitals are Kohn–Sham ones at the supercell's one k-point, which misses the band edges, and count from that functional's own valence-band top with no correction for the cell's charge, so they aren't transition levels. The nearest atoms needn't all be bonded.", "host_band_edges_on_r²SCAN's_structure_with_the_mean_potentials_aligned": {"r²SCAN": {"valence_band_top_eV": 0.0, "conduction_band_bottom_eV": 5.23}, "HSE06": {"valence_band_top_eV": -0.82, "conduction_band_bottom_eV": 5.63}}, "host_static_permittivity_in_r²SCAN_principal_values": [11.9, 12.6, 12.6], "r²SCAN": {"moments_and_shares": "within VASP's atomic spheres", "nearest_atoms_of_the_replaced_atom_Å": {"O": [1.62, 1.62, 1.62, 1.62]}, "by_charge": {"+3": {"is_settled": false, "nearest_atoms_Å": {"O": [2.04, 2.04, 2.24, 2.25, 2.53]}, "guest_off_its_site_Å": 1.56, "largest_move_of_a_host_atom_Å": 1.02, "the_cell's_moment_μB": 2, "moment_on_the_guest_μB": -0.01, "highest_filled_orbital": {"eV": 0.04, "percent_on_the_guest": 9}, "lowest_empty_orbital": {"eV": 0.58, "percent_on_the_guest": 1}}, "+2": {"is_settled": false, "nearest_atoms_Å": {"O": [2.03, 2.05, 2.3, 2.3, 2.4, 2.47]}, "guest_off_its_site_Å": 1.36, "largest_move_of_a_host_atom_Å": 1.16, "the_cell's_moment_μB": 1, "moment_on_the_guest_μB": -0.01, "highest_filled_orbital": {"eV": 0.34, "percent_on_the_guest": 4}, "lowest_empty_orbital": {"percent_on_the_guest": 1}}, "0": {"is_settled": false, "nearest_atoms_Å": {"O": [2.02, 2.06, 2.09, 2.12]}, "guest_off_its_site_Å": 0.61, "largest_move_of_a_host_atom_Å": 0.86, "percent_of_the_trapped_carrier_on_the_guest": 10}, "-1": {"is_settled": false, "nearest_atoms_Å": {"O": [2.03, 2.04, 2.11, 2.14]}, "guest_off_its_site_Å": 0.65, "largest_move_of_a_host_atom_Å": 0.69, "the_cell's_moment_μB": 0, "highest_filled_orbital": {"eV": 0.55, "percent_on_the_guest": 16}, "lowest_empty_orbital": {"eV": 5.16, "percent_on_the_guest": 1}}}}, "HSE06": {"moments_and_shares": "Hirshfeld's and Voronoi's, in our DFT code", "nearest_atoms_of_the_replaced_atom_Å": {"O": [1.62, 1.62, 1.62, 1.62]}, "by_charge": {"+3": {"is_settled": false, "nearest_atoms_Å": {"O": [2.03, 2.04, 2.22, 2.22, 2.53]}, "guest_off_its_site_Å": 1.6, "largest_move_of_a_host_atom_Å": 1.02, "the_cell's_moment_μB": 2, "moment_on_the_guest_μB": 0.01, "highest_filled_orbital": {"eV": 0.05, "percent_on_the_guest": 2}, "lowest_empty_orbital": {"eV": 2.27, "percent_on_the_guest": 1}}, "+2": {"is_settled": false, "nearest_atoms_Å": {"O": [2.04, 2.05, 2.29, 2.29, 2.39, 2.48]}, "guest_off_its_site_Å": 1.35, "largest_move_of_a_host_atom_Å": 1.23, "the_cell's_moment_μB": 1, "moment_on_the_guest_μB": 0.01, "highest_filled_orbital": {"eV": 0.43, "percent_on_the_guest": 2}, "lowest_empty_orbital": {"eV": 3.52, "percent_on_the_guest": 1}}, "+1": {"is_settled": false, "nearest_atoms_Å": {"O": [2.01, 2.06, 2.11, 2.33]}, "guest_off_its_site_Å": 0.66, "largest_move_of_a_host_atom_Å": 1.23, "the_cell's_moment_μB": 0, "highest_filled_orbital": {"eV": 0.11, "percent_on_the_guest": 0}, "lowest_empty_orbital": {"eV": 5.15, "percent_on_the_guest": 7}}, "-1": {"is_settled": false, "nearest_atoms_Å": {"O": [2.0, 2.0, 2.0, 2.0]}, "guest_off_its_site_Å": 0.02, "largest_move_of_a_host_atom_Å": 0.42, "the_cell's_moment_μB": 0, "highest_filled_orbital": {"eV": 0.03, "percent_on_the_guest": 1}, "lowest_empty_orbital": {"eV": 6.5, "percent_on_the_guest": 1}}}}, "DD-RSH-CAM": {"moments_and_shares": "Hirshfeld's and Voronoi's, in our DFT code", "nearest_atoms_of_the_replaced_atom_Å": {"O": [1.62, 1.62, 1.62, 1.62]}, "by_charge": {"+3": {"is_settled": false, "nearest_atoms_Å": {"O": [2.03, 2.03, 2.2, 2.2, 2.54]}, "guest_off_its_site_Å": 1.61, "largest_move_of_a_host_atom_Å": 1.07, "the_cell's_moment_μB": 2, "moment_on_the_guest_μB": 0.01, "highest_filled_orbital": {"eV": 0.07, "percent_on_the_guest": 2}, "lowest_empty_orbital": {"eV": 4.38, "percent_on_the_guest": 1}}, "+2": {"is_settled": false, "nearest_atoms_Å": {"O": [2.02, 2.03, 2.27, 2.27, 2.39, 2.48]}, "guest_off_its_site_Å": 1.36, "largest_move_of_a_host_atom_Å": 1.31, "the_cell's_moment_μB": 1, "moment_on_the_guest_μB": 0.0, "highest_filled_orbital": {"eV": 0.47, "percent_on_the_guest": 1}, "lowest_empty_orbital": {"eV": 5.75, "percent_on_the_guest": 1}}, "-1": {"is_settled": false, "nearest_atoms_Å": {"O": [2.0, 2.0, 2.0, 2.01]}, "guest_off_its_site_Å": 0.02, "largest_move_of_a_host_atom_Å": 0.43, "the_cell's_moment_μB": 0, "highest_filled_orbital": {"eV": 0.02, "percent_on_the_guest": 1}, "lowest_empty_orbital": {"eV": 8.02, "percent_on_the_guest": 1}}}}}, "structure": {"host": {"relaxed_in": "r²SCAN", "relaxed_by": "our DFT code", "origin_choice": 2, "cell": {"a": 6.623, "c": 5.988}, "sites": [["Zr", "4a", 0, 0.75, 0.125], ["Si", "4b", 0, 0.25, 0.375], ["O", "16h", 0, 0.066, 0.1958]], "starting_structure": "a measured one from the Crystallography Open Database"}, "defect_in_r²SCAN": {"supercell_vectors_Å": [[6.623, -6.623, 5.988], [6.623, 6.623, 5.988], [-6.623, -6.623, 5.988]], "the_16_nearest_atoms_from_the_guest_by_charge_Å": {"+3, not settled": [["O", -1.49, 0.28, -1.37], ["O", 0.26, -1.49, 1.38], ["O", 0.08, 2.21, 0.37], ["O", 2.21, 0.08, -0.37], ["O", -1.12, 0.75, 2.14], ["O", 0.77, -1.1, -2.18], ["O", -2.09, -1.71, 0.29], ["O", -1.48, -2.22, -0.66], ["Si", -1.18, 2.24, 1.45], ["Si", 2.24, -1.17, -1.45], ["O", 2.13, 0.96, 1.9], ["O", 0.95, 2.14, -1.9], ["Zr", 2.33, -1.23, 1.66], ["Zr", -1.23, 2.34, -1.66], ["Zr", 2.29, 2.3, 0.0], ["O", 2.34, -2.37, -0.38]], "+2, not settled": [["O", 0.47, -1.35, 1.44], ["O", -1.4, 0.44, -1.43], ["O", 2.27, 0.21, -0.34], ["O", 0.21, 2.27, 0.37], ["O", -1.63, -1.75, -0.21], ["O", 0.84, -1.0, -2.1], ["O", -2.11, -1.22, 0.93], ["O", -0.95, 1.0, 2.34], ["Si", 2.34, -1.03, -1.43], ["Si", -1.02, 2.38, 1.47], ["Zr", -1.08, 2.48, -1.66], ["Zr", 2.47, -1.07, 1.69], ["O", 1.09, 2.31, -1.9], ["O", 2.34, 1.11, 1.93], ["Zr", -0.8, -1.04, 3.05], ["O", -2.22, 2.45, 0.41]], "0, not settled": [["O", -0.83, 1.17, -1.43], ["O", -0.58, -1.47, -1.32], ["O", 1.0, -0.35, 1.8], ["O", -1.72, -0.18, 1.23], ["O", 2.58, 0.97, -0.43], ["O", 0.61, 2.88, 0.38], ["O", 1.49, -0.16, -2.58], ["O", 2.67, -1.4, -0.45], ["Si", 2.73, -0.21, -1.55], ["Zr", -0.64, -0.19, -3.08], ["Zr", -0.68, -0.21, 3.1], ["O", -0.61, 1.89, 2.56], ["Zr", 3.0, -0.22, 1.44], ["Si", -0.6, 3.09, 1.46], ["O", 0.65, -3.39, 0.42], ["O", -0.66, -2.31, 2.6]], "-1, not settled": [["O", 0.95, -0.9, 1.56], ["O", -0.95, 1.0, -1.5], ["O", -0.46, -1.64, -1.25], ["O", -1.67, -0.39, 1.28], ["O", 2.58, 0.7, -0.33], ["O", 0.65, 2.61, 0.38], ["O", 1.55, -0.39, -2.5], ["O", -0.45, 1.62, 2.57], ["Zr", -0.58, -0.41, -3.05], ["Zr", -0.46, -0.51, 3.09], ["Si", 2.8, -0.47, -1.46], ["Si", -0.52, 2.84, 1.5], ["O", 2.83, -1.7, -0.42], ["Zr", 2.89, -0.5, 1.69], ["Zr", -0.55, 2.93, -1.63], ["O", -1.76, 2.9, 0.47]]}}}, "notes": {"on all the methods": ["Charges from +3 to −1 were calculated, in a supercell of 96 atoms whose images lie 11.1 Å apart. There, at one mean-value k-point, away from Γ, VASP relaxed 72 defect structures with PBEsol, and then, with r²SCAN, the best at each charge that the defect held. A relaxation stops, often at its first step in the second functional, once it is predicted to gain under 4 meV more in the first or 8 meV in the second (16 after its first step), and that gain is counted. One that runs out of steps may have up to 50 meV left. The size correction (after Kumagai and Oba) uses a static permittivity of 11.9 to 12.6 by axis. Of the structures in PBEsol, 40 began from random distortions, at charges of +3, +2, 0 and −1, and four of these came to no usable end. Where PBEsol left other forms near the best there, the lowest few were relaxed in r²SCAN too. Last, six in PBEsol began from the best structure of a nearby charge, which led to a lower state at a charge of +1. That stage, with its finds carried to nearby charges, lowered the first supercell's own state by 0.46 eV at +1. After all that, one more structure was supplied, since other runs of ours suggested a lower state or a further stable charge. At +3 there was one that we had reached by relaxations, at this charge or others, from a structure that our searches by DFT had found for another guest in this crystal. That one was relaxed in r²SCAN in the first supercell and, if it was sound there, in the larger one, which decides. That lowered r²SCAN's own state by 0.29 eV at +3.", "At a charge of +1 at least one starting structure didn't settle, or moved atoms too far out for this cell, and is left out.", "Only the nearest neighbours are listed, so longer bonds may be left out.", "Every value leaves out spin–orbit coupling, which in r²SCAN hardly changes the host's gap.", "The host was relaxed with its symmetry kept. On a coarser k-mesh that both codes took, VASP's gap with the supercell's PAW files differs from our DFT code's in HSE06 by +0.007 eV (+0.1%), and in DD-RSH-CAM by +0.024 eV (+0.3%).", "DD-RSH-CAM's share of exact exchange comes from the electronic permittivity in r²SCAN, and wasn't made self-consistent. Fitted to the screening in the random-phase approximation on r²SCAN's bands, its inverse range is 1.47 Å⁻¹.", "The search can still miss a lower structure. In 91 settled defects of a random sample, twelve further random starting structures at each charge that they held lowered the least energy at some Fermi level by over 0.1 eV in 11, in r²SCAN's first supercell. The median of those falls was 0.4 eV (17% of the gap), and the largest 1.9 eV. Counting unstable charges too, 27 of 424 states fell by over 0.1 eV. This record's values include no such further random structures.", "At a charge of +1, the search's last stage replaced its earlier state, for a gain of under 0.5 eV. That earlier state could still be the lower in a larger supercell or a hybrid.", "To scale any error here, 0.1 eV is 1.6% of this crystal's gap in HSE06. The tests and other runs of ours that the methods' notes cite mostly used earlier builds of the programs."], "on r²SCAN": ["Aligned by the mean electrostatic potential, HSE06's valence-band top lies 0.82 eV below r²SCAN's, and its conduction-band bottom 0.40 eV above r²SCAN's, whose gap is 5.23 eV with the supercell's settings. Unless it is said below, a deep level stays put while those edges move, so its depth changes by that edge's shift.", "With r²SCAN, VASP also relaxed the states that are stable or nearly so in a larger supercell, of 252 atoms whose images lie 14.5 Å apart, and corrected them likewise. That changed their energies by −0.10 eV at +3, −0.16 eV at +2, +0.08 eV at +1, +0.04 eV at 0, +0.05 eV at 0 with the hole trapped and 0.00 eV at −1. The results include those changes, while the structures and the relaxation that follows a capture are the first cell's. Any other charge takes the change of the nearest one that was repeated without a trapped carrier. Counting from the valence-band top, the first cell alone gave (+3/+2) at 0.68 eV; (+2/0) unsettled at 1.22 eV; (0/−1) at 2.00 eV.", "The charges' crossing (+2/−1) lies 1.53 eV above the valence-band top. At the level (0/−1) the hole is localised on a pair of O that were 2.28 Å apart. Its energy is taken from the orbital that it empties, in the distorted cell with that orbital filled, since r²SCAN would spread it out, and moves with the valence-band top from r²SCAN to HSE06.", "At a charge of −1, it has 4 O at 2.03 to 2.14 Å, where Si had 4 O at 1.62 Å, and lies 0.7 Å off the site. At a charge of +2, with one unpaired electron and 87% of the atoms' spin on two O, it has 6 O at 2.03 to 2.47 Å, where Si had 4 O at 1.62 Å (of which 1 O is now 2.61 Å away), and lies 1.4 Å off the site, and one O atom has moved 1.2 Å off its site, and two O have formed a bond of 1.35 Å. At a charge of +3, with two unpaired electrons and 82% of the atoms' spin on two O, it has 4 O at 2.04 to 2.25 Å, where Si had 4 O at 1.62 Å (of which 2 O are now 2.72 to 2.75 Å away), and lies 1.6 Å off the site, and one O atom has moved 1.0 Å off its site, and two O have formed a bond of 1.24 Å. At a charge of 0 the defect has the localised hole. It is shared by two O, which close from 2.28 to 2.06 Å and hold 48% and 30% of its orbital.", "At a charge of +1 it or the atoms near it can rearrange, but the best such structure that was found misses being stable by 0.18 eV where it comes nearest: it has 4 O at 2.01 to 2.30 Å, where Si had 4 O at 1.62 Å, and lies 0.7 Å off the site, and one O atom has moved 1.2 Å away from the defect's site, and two O have formed a bond of 1.48 Å.", "At a charge of 0 the defect can capture an electron from the conduction-band bottom, which frees 4.51 eV. The atoms then move, by 5.1 amu^½ Å in mass-weighted distance, and give 1.52 eV to phonons, so the emission peaks at 2.99 eV. Of that relaxation, 0.35 eV is the correction for the cell's size, mostly for the ions' polarisation beyond it. The motion and its forces are only those within the cell. By the forces that set off that motion, the phonons' mean energy is 80 meV. That makes the band 0.82 eV wide at half its height in the cold, and 0.86 eV at 300 K. The two states' parabolas cross 1.5 eV up, which is the classical barrier to capture without light. Any error in HSE06's gap passes into these energies. Stiff modes rule the phonons' mean energy, and far softer ones the atoms' motion, so that Huang–Rhys factor can't be trusted. The electron is taken from its band's edge, though by this method it first traps itself in this crystal, by 0.57 eV, which would lower the zero-phonon line by as much. In our tests of an earlier version of this method in GaN, emission peaks were 0.15 to 0.9 eV too low, or 4 to 26% of its gap.", "The closed shell at a charge of +1 came out unstable beside a stable open one, from whose structure it may not have been started. So a lower form or spin of it may have been missed, and its energy and levels aren't settled. By this method a hole also traps itself in the perfect crystal, by 0.32 eV, so no more than the rest of its depth binds it to the defect.", "These numbers aren't settled, and are only for information. The charges that came out stable are +3, +2, 0 and −1. With the Fermi level at the valence-band top, the formation energy came out at 4.27 eV at a charge of +1. Counted from the valence-band top, the runs put the level (+2/0) at 1.32 eV.", "O₂ is taken as no richer than at 1000 K and 1 bar, and all else is at 0 K.", "The supercell's shape and volume were held, and the strain around this Y reaches its images, so the formation energies may be too high or too low.", "The level (+3/+2) lies inside r²SCAN's own valence band, and would leave the gap if it moved with that edge to HSE06's. Where Y has a partly filled d shell, its levels are less sure, since r²SCAN misplaces such a shell. HSE06 often makes so wide a gap too narrow, by a few tenths of an eV or, in the widest, by over 2 eV, so levels may lie further from one edge or both than is given, and one just inside the true gap may be missed. The edges' error also passes into the formation energies of charged states, and of those with a shallow or localised carrier.", "At a charge of +3 or +2, some of the holes are in a bond between the host's own O atoms. In r²SCAN the lowest such bond that we found in the perfect crystal, calculated likewise, has its own level (+2/0) 0.14 eV below the valence-band top.", "The chemical potentials rest on energies at 0 K in r²SCAN, by our DFT code, of the elements, the host and any competing phases, each relaxed within its symmetry and searched for lower magnetic states in small cells. Those phases were picked from lists of known and predicted crystals by earlier calculations and learned potentials' estimates, so one may have been missed. Unmeasured cells that seem to be only the host with a little of the guest weren't counted.", "Between the charges +3 and +2 this Y's Bader charge changes by only 0.02 e, so the carriers that make that difference probably lie mostly on the host's atoms.", "Between the charges +2 and −1 this Y's Bader charge changes by only 0.01 e, so the carriers that make that difference probably lie mostly on the host's atoms."], "on HSE06": ["Our DFT code then relaxed the perfect cell and eight of the defect's structures in HSE06, on the same lattice. The perfect cell's atoms moved by up to 0.01 Å, which gained 0.02 eV, and the defect's structures were given the same moves beforehand. The valence-band top and the gap of 6.46 eV are HSE06's by our DFT code for the crystal's own cell, whose atoms were relaxed likewise, but on a k-mesh and with its symmetry kept. That widened the gap by 0.01 eV.", "The study in r²SCAN has these doubts. The closed shell at a charge of +1 came out unstable beside a stable open one, from whose structure it may not have been started. So a lower form or spin of it may have been missed, and its energy and levels aren't settled. By this method a hole also traps itself in the perfect crystal, by 0.32 eV, so no more than the rest of its depth binds it to the defect. The hybrid started only from what was supplied, and from that study's structures and what those became in the other hybrid, so a level beside a charge of +1 isn't settled here either.", "At each structure's end our DFT code searched for a lower electronic state, with the net spin free. The atoms were held in that search, so it can miss a state that is lower only once they have moved. For the states that count it found none more than 0.03 eV lower.", "At a charge of −1 the defect was also relaxed from the structure and spin that it has in DD-RSH-CAM, which gave the state that counts, whose gain on relaxing is from there. Last, this hybrid relaxed the defect straight from each supplied structure. At +3 that gave the state that counts, whose gain on relaxing is from there.", "With r²SCAN, VASP also relaxed the states that are stable or nearly so in a larger supercell, of 252 atoms whose images lie 14.5 Å apart, and corrected them likewise. That changed their energies by −0.10 eV at +3, −0.16 eV at +2, +0.08 eV at +1, +0.05 eV at 0 and 0.00 eV at −1. HSE06 wasn't run in that cell, and its energies at those charges are given the same changes. Any other charge takes the change of the nearest one that was repeated without a trapped carrier. Where its own hole is spread and not trapped, that state takes the change of the one without it.", "As the Fermi level rises through the gap, the defect's charge seems to go from +3 to +2, then +1, then −1. (+3/+2) lies 0.62 eV above the valence-band top and 5.84 eV below the conduction-band bottom. (+2/+1) isn't settled, and came out 1.54 eV above the valence-band top and 4.91 eV below the conduction-band bottom. (+1/−1) isn't settled, and came out 1.58 eV above the valence-band top and 4.88 eV below the conduction-band bottom. It takes more than one electron at once, but there the charge 0 lies 0.07 eV higher, so near that a negative U isn't shown.", "Counting from the valence-band top, the study from r²SCAN's energies, in HSE06's gap of 6.45 eV on r²SCAN's structure, has (+3/+2) at 0.62 eV; (+2/0) unsettled at 1.32 eV; (0/−1) at 1.94 eV. That study's energy at a charge of 0 isn't plain r²SCAN's, whose self-interaction tends to spread a carrier. The trapped hole's energy is taken from its orbital, as calculated in the same structure without that carrier. Not all of that study's levels are settled.", "At a charge of −1, it has 4 O at 2.00 Å, where Si had 4 O at 1.62 Å. At a charge of +1, it has 4 O at 2.01 to 2.33 Å, where Si had 4 O at 1.62 Å, and lies 0.7 Å off the site, and one O atom has moved 1.2 Å away from the defect's site, and two O have formed a bond of 1.43 Å. At a charge of +2, with one unpaired electron and 90% of the atoms' spin on two O, it has 6 O at 2.04 to 2.48 Å, where Si had 4 O at 1.62 Å (of which 1 O is now 2.59 Å away), and lies 1.4 Å off the site, and one O atom has moved 1.2 Å off its site, and two O have formed a bond of 1.30 Å. At a charge of +3, with two unpaired electrons and 90% of the atoms' spin on two O, it has 4 O at 2.03 to 2.22 Å, where Si had 4 O at 1.62 Å (of which 2 O are now 2.77 Å away), and lies 1.6 Å off the site, and one O atom has moved 1.0 Å off its site, and two O have formed a bond of 1.19 Å.", "The defect's own relaxation in HSE06 gained 0.14 eV at +3, 0.09 eV at +2, 0.06 eV at +1, 0.09 eV at 0 and 0.01 eV at −1. With self-interaction taken out, the study in r²SCAN traps a hole 1.94 eV from the valence-band top, at a charge of 0. Methods can differ by half an eV or more on such a carrier, even on one structure.", "The following capture's numbers are only for information, and aren't settled, since one of its two states isn't counted as stable. At a charge of 0 the defect can capture an electron from the conduction-band bottom, which frees 4.94 eV. Of that relaxation, 0.29 eV is the correction for the cell's size, mostly for the ions' polarisation beyond it. The motion and its forces are only those within the cell. By the forces that set off that motion, the phonons' mean energy is 84 meV, and so the Huang–Rhys factor is 21. That makes the band 0.90 eV wide at half its height in the cold, and 0.94 eV at 300 K. The two states' parabolas cross 1.5 eV up, which is the classical barrier to capture without light. Any error in HSE06's gap passes into these energies. This capture is at the level (0/−1), 1.52 eV above the valence-band top and 4.94 eV below the conduction-band bottom. That isn't among the levels above, since the state at a charge of 0 misses being stable by 0.07 eV where it comes nearest. In that state, with one unpaired electron and 86% of the atoms' spin on two O, it has 4 O at 2.01 to 2.11 Å, where Si had 4 O at 1.62 Å, and lies 0.5 Å off the site, and one O atom has moved 0.9 Å away from the defect's site.", "HSE06 often makes so wide a gap too narrow, by a few tenths of an eV or, in the widest, by over 2 eV, so levels may lie further from one edge or both than is given, and one just inside the true gap may be missed.", "The search can miss holes that are trapped on separate anions, and the hybrid was given a further start for them only where its notes say so, on one choice of atoms. So a state with several holes may lie lower than any here, by some tenths of an eV or more, which would move or add levels on the valence band's side.", "This Y has no valence electron left to give once the defect's charge is −1, so at +1 the further holes are on the host's atoms."], "on DD-RSH-CAM": ["Our DFT code then relaxed the perfect cell and eight of the defect's structures in DD-RSH-CAM, on the same lattice. The perfect cell's atoms moved by up to 0.01 Å, which gained 0.13 eV, and the defect's structures were given the same moves beforehand. The valence-band top and the gap of 8.00 eV are DD-RSH-CAM's by our DFT code for the crystal's own cell, whose atoms were relaxed likewise, but on a k-mesh and with its symmetry kept. That narrowed the gap by 0.01 eV. DD-RSH-CAM's share of exact exchange falls from 100% at short range to 26% at long range, which is the inverse of the crystal's electronic permittivity, and is half way between at 0.3 Å. Where a band edge is made of d levels whose shell isn't full, DD-RSH-CAM's gap can be far too wide: by 1 to 3 eV in the monoxides from MnO to NiO (Liu et al., 2020, J. Phys.: Condens. Matter 32, 015502). In our tests it is 0.7 eV too wide in TiO₂, whose shell is empty, and in LiCoO₂, whose cobalt has no moment, it is 6.5 eV where HSE06 gives 4.2.", "The study in r²SCAN has these doubts. The closed shell at a charge of +1 came out unstable beside a stable open one, from whose structure it may not have been started. So a lower form or spin of it may have been missed, and its energy and levels aren't settled. By this method a hole also traps itself in the perfect crystal, by 0.32 eV, so no more than the rest of its depth binds it to the defect. The hybrid started only from what was supplied, and from that study's structures and what those became in the other hybrid, so a level beside a charge of +1 isn't settled here either.", "At each structure's end our DFT code searched for a lower electronic state, with the net spin free. The atoms were held in that search, so it can miss a state that is lower only once they have moved. For the states that count it found none more than 0.03 eV lower.", "At a charge of −1 the defect was also relaxed from the structure and spin that it has in HSE06, which gave no clearly lower state that it holds tightly. Last, this hybrid relaxed the defect straight from each supplied structure. At +3 that gave the state that counts, whose gain on relaxing is from there.", "With r²SCAN, VASP also relaxed the states that are stable or nearly so in a larger supercell, of 252 atoms whose images lie 14.5 Å apart, and corrected them likewise. That changed their energies by −0.10 eV at +3, −0.16 eV at +2, +0.08 eV at +1, +0.05 eV at 0 and 0.00 eV at −1. DD-RSH-CAM wasn't run in that cell, and its energies at those charges are given the same changes. Any other charge takes the change of the nearest one that was repeated without a trapped carrier. Where its own hole is spread and not trapped, that state takes the change of the one without it.", "As the Fermi level rises through the gap, the defect's charge seems to go from +3 to +2, then −1. (+3/+2) lies 1.69 eV above the valence-band top and 6.31 eV below the conduction-band bottom. (+2/−1) isn't settled, and came out 2.52 eV above the valence-band top and 5.48 eV below the conduction-band bottom. It takes more than one electron at once, but there the charge +1 lies 0.04 eV higher and 0 lies 0.07 eV higher, so near that a negative U isn't shown.", "Counting from the valence-band top, the study from r²SCAN's energies, in HSE06's gap of 6.4 eV, has (+3/+2) at 0.62 eV; (+2/0) unsettled at 1.32 eV; (0/−1) at 1.94 eV. That puts (+3/+2) 5.83 eV and (0/−1) 4.51 eV below HSE06's conduction-band bottom. That study's energy at a charge of 0 isn't plain r²SCAN's, whose self-interaction tends to spread a carrier. The trapped hole's energy is taken from its orbital, as calculated in the same structure without that carrier. Not all of that study's levels are settled.", "At a charge of −1, it has 4 O at 2.00 Å, where Si had 4 O at 1.62 Å. At a charge of +2, with one unpaired electron and 94% of the atoms' spin on two O, it has 5 O at 2.02 to 2.39 Å, where Si had 4 O at 1.62 Å (of which 1 O is now 2.61 Å away), and lies 1.4 Å off the site, and one O atom has moved 1.3 Å off its site, and two O have formed a bond of 1.29 Å. At a charge of +3, with two unpaired electrons and 93% of the atoms' spin on two O, it has 4 O at 2.03 to 2.20 Å, where Si had 4 O at 1.62 Å (of which 2 O are now 2.76 to 2.79 Å away), and lies 1.6 Å off the site, and one O atom has moved 1.1 Å off its site, and two O have formed a bond of 1.17 Å.", "At a charge of +1 it can rearrange, but the best such structure that was found misses being stable by 0.04 eV where it comes nearest: it has 4 O at 2.01 to 2.36 Å, where Si had 4 O at 1.62 Å, and lies 0.6 Å off the site, and one O atom has moved 1.3 Å away from the defect's site, and two O have formed a bond of 1.41 Å.", "The defect's own relaxation in DD-RSH-CAM gained 0.33 eV at +3, 0.21 eV at +2, 0.15 eV at +1, 0.23 eV at 0 and 0.38 eV at −1. With self-interaction taken out, the study in r²SCAN traps a hole 1.94 eV from the valence-band top, at a charge of 0. Methods can differ by half an eV or more on such a carrier, even on one structure.", "The following capture's numbers are only for information, and aren't settled, since one of its two states isn't counted as stable. At a charge of 0 the defect can capture an electron from the conduction-band bottom, which frees 5.55 eV. The atoms then move, by 6.3 amu^½ Å in mass-weighted distance, and give 1.88 eV to phonons, so the emission peaks at 3.67 eV. Of that relaxation, 0.29 eV is the correction for the cell's size, mostly for the ions' polarisation beyond it. The motion and its forces are only those within the cell. By the forces that set off that motion, the phonons' mean energy is 84 meV, and so the Huang–Rhys factor is 22. That makes the band 0.94 eV wide at half its height in the cold, and 0.97 eV at 300 K. The two states' parabolas cross 1.8 eV up, which is the classical barrier to capture without light. Any error in DD-RSH-CAM's gap passes into these energies. This capture is at the level (0/−1), 2.45 eV above the valence-band top and 5.55 eV below the conduction-band bottom. That isn't among the levels above, since the state at a charge of 0 misses being stable by 0.07 eV where it comes nearest. In that state, with one unpaired electron and 87% of the atoms' spin on two O, it has 4 O at 2.02 to 2.11 Å, where Si had 4 O at 1.62 Å, and lies 0.5 Å off the site, and one O atom has moved 0.9 Å away from the defect's site.", "The search can miss holes that are trapped on separate anions, and the hybrid was given a further start for them only where its notes say so, on one choice of atoms. So a state with several holes may lie lower than any here, by some tenths of an eV or more, which would move or add levels on the valence band's side.", "At a charge of +3 or +2, some of the holes are in a bond between the host's own O atoms. In DD-RSH-CAM the lowest such bond that we found in the perfect crystal, calculated likewise, has its own level (+2/0) 1.01 eV above the valence-band top."]}, "run_times": ["HSE06 single point, with a search for lower states, in our DFT code, 2 runs (96 atoms): 334 to 1,209 s each on 8 vCPUs (Intel Xeon).", "HSE06 relaxation, with a search for lower states, in our DFT code, 8 runs (96 atoms): 445 to 2,468 s each on 8 vCPUs (AMD EPYC, Intel Xeon).", "HSE06 band edges of the host in our DFT code (12 atoms): 14 s on 16 vCPUs (AMD EPYC).", "HSE06 relaxation of the host's own cell in our DFT code (12 atoms): 37 s on 8 vCPUs (Intel Xeon).", "HSE06 band edges of the host in our DFT code (12 atoms): 145 s on 8 vCPUs (Intel Xeon).", "DD-RSH-CAM single point, with a search for lower states, in our DFT code, 2 runs (96 atoms): 239 to 566 s each on 8 vCPUs (AMD EPYC).", "DD-RSH-CAM relaxation, with a search for lower states, in our DFT code, 8 runs (96 atoms): 405 to 5,123 s each on 8 vCPUs (AMD EPYC, Intel Xeon).", "DD-RSH-CAM band edges of the host in our DFT code (12 atoms): 18 s on 16 vCPUs (AMD EPYC).", "DD-RSH-CAM relaxation of the host's own cell in our DFT code (12 atoms): 68 s on 8 vCPUs (AMD EPYC).", "DD-RSH-CAM band edges of the host in our DFT code (12 atoms): 216 s on 8 vCPUs (Intel Xeon).", "HSE06 relaxation, with a search for lower states, in our DFT code (96 atoms): 37 s on one H100.", "DD-RSH-CAM relaxation, with a search for lower states, in our DFT code (96 atoms): 64 s on one H100.", "HSE06 single point of a reference in our DFT code, 2 runs (2 atoms): 11 to 32 s each on 8 vCPUs (AMD EPYC).", "r²SCAN single point, with a search for lower states, in our DFT code, 5 runs (96 atoms): 74 to 211 s each on 8 vCPUs (AMD EPYC, Intel Xeon).", "r²SCAN single point of a reference in our DFT code, 2 runs (2 atoms): 3 to 11 s each on 8 vCPUs (AMD EPYC, Intel Xeon)."]}